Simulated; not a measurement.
{"title": "A matched pair for the selective deposition of Mo: MoO₂(acac)₂, with BuSH as the inhibitor, on W(110) and on Si₃N₄", "precursor": "MoO₂(acac)₂ [bis(acetylacetonato)dioxomolybdenum]", "inhibitor": "BuSH [butanethiol]", "co-reactant": "H₂ [hydrogen]", "series": ["Selective deposition: each precursor, after BuSH [butanethiol], on two surfaces. The first is bare W(110), and the second is amorphous Si₃N₄ with 4.3 NH₂ and 4.3 NH per nm²", "Selective deposition: MoO₂(acac)₂ [bis(acetylacetonato)dioxomolybdenum], after each inhibitor, on two surfaces. The first is bare W(110), and the second is amorphous Si₃N₄ with 4.3 NH₂ and 4.3 NH per nm²"], "method": "Plane-wave PAW DFT, on periodic slabs. Learned potentials quenched any glass and proposed the poses and paths, and r²SCAN+rVV10 refined the lowest, so it gives the structures, bond lengths and charges. The other functionals' energies are single points on those structures, with hybrids only where the slab has a gap. A lower pose or path may exist, and only a few sorts of first reaction were searched. On a layer those were up to three sorts at what is left of the surface, and one attack on the inhibitor.", "known_errors": "Such calculations failed our test of whether they predict a measured selectivity. A kinetic rule, which we fixed beforehand, turned their energies into a call of growth on one surface, on the other, or with no selectivity. It was right for 22 of 50 published cases (44%), where always saying “no selectivity” is right for 25. Of the 25 selective cases it got 6 and had 3 backwards, and it called 9 of the other 25 selective. Where all the functionals agreed it was right for 19 of 38. On 24 further cases it got 11, as does that same guess. This tests the slabs, the energies and that rule together, and says nothing of any one energy's accuracy. The simpler comparisons of rates that are given here weren't tested themselves, and neither they nor the methods' agreement should be read as a forecast of whether or where a film grows. Each surface is one small, ideal patch, which is taken to stay as it is. A rate is that of the most reactive site that was found, however scarce, so a face with few such sites can seem as reactive as one with many. Steps, grain boundaries, dirt, later reactions, the precursor's decomposition in the gas and the growth of nuclei are left out, so a ratio of first steps' rates isn't a film's selectivity. This method's transition states missed our check against measurements: r²SCAN+rVV10 put 18 of 19, mostly of small molecules on silicon and metals, lower against the gas than experiments do, and was off by 0.38 eV on average (76% of their mean size, or 3.7 decades in a rate at 250 °C), and rev-vdW-DF2 by 0.30 eV (59%). A second check judged r²SCAN+rVV10's mean errors by pass marks that we fixed beforehand. Its measurements are mostly of small molecules, and its desorptions mostly of weakly bound ones, near 200 K. The 55 free-energy barriers to desorption from metals were 22% off, mostly too high, which passes, but is no better than guessing one value for all (rev-vdW-DF2 was 30% off, mostly too low, and misses). Without Au and Ag r²SCAN+rVV10's error is 32%, which would miss. The 31 on bare oxides and graphite were 18% off, which passes (rev-vdW-DF2 was 29% off, and misses). The 20 prefactors of desorption were 1.5 decades off, mostly too high, which only just passes, but is no better than guessing one value for all. The 16 free-energy barriers to a first reaction on metals were 26% off, mostly too low, which misses (rev-vdW-DF2 was 26% off, mostly too low, and misses). The 14 free-energy barriers to a layer's decomposition on metals were 51% off, mostly too high, which misses, and is no better than guessing one value for all (rev-vdW-DF2 was 50% off, and misses). The worst was four times too high, in a perfect layer that left its fragments no free site, and 3 more layers gave no value. The 10 chances that a precursor reacts at a collision were 4.2 decades off, too high in 8, which misses, and is no better than guessing one value for all (rev-vdW-DF2 was 4.0 decades off, too high in 8, and misses). About half of those references are our estimates from the dose that saturates a face, whereas the calculation is for its best site. The 12 chances that H₂ or CH₄ reacts at a collision with a metal were 1.6 decades off, too high in 12, which passes (rev-vdW-DF2 was 1.0 decades off, too high in 10, and passes). The 43 full layers' densities were 27% off, which misses. On metals the outcome was right for 42 of 43 molecules that react on heating, and 18 of 27 that leave whole, which misses. Another 5 of its slowest cases hadn't ended. No rate was checked for a precursor of Mo, Ru or Hf, on a native oxide, or for any precursor on a layer. The Si₃N₄ slab isn't in its lowest form. The values here count from the slab as it was prepared, unless they say otherwise.", "definitions": "Energies are electronic ones, in eV, with no zero-point term. A binding energy, a top and a reaction energy count from the surface and the molecule apart, and are negative where they lie lower. A reaction's top is its highest saddle, or what stands in for one, and its products may lie higher still. Its barrier is that top above the whole molecule's bound state, as it's given. No barrier was searched between that state and the gas or a path's start, so the desorption barrier is taken as the binding's size. A reaction's values are those of the site where its path was followed, and its product may lie lower at another. A table of the fastest reaction's rates takes each method's own fastest at each temperature. But on a layer each reaction's way in from the gas was followed too, and gives the top where it's the harder step. A layer's loss counts from the intact layer, with any co-reactant apart. It's that of one of the better-held molecules, so a weaker one may go sooner, and the last ones later. A method that has no value for it is given r²SCAN+rVV10's in the fates. Those and the uptakes are a freshly dosed layer's, before any co-reactant. A star marks what is bound to the surface, and ·H a molecule or ligand that has taken up a hydrogen.", "rates": {"about": "Rates are by transition-state theory, from each named method's energies on r²SCAN+rVV10's structures, with a value for each temperature. The spread is the range of the methods' logarithms. rev-vdW-DF2 and optB88-vdW are close kin, so their agreement shows little. Gases are ideal, with their translation, rigid rotation, symmetry number and spin. Calculated vibrations are r²SCAN+rVV10's harmonic ones, of the whole molecule and of the surface's light atoms that it engages. A small imaginary one counts as real, and any under 50 cm⁻¹ is raised to that. Estimated vibrations come from a rule of ours, which turns a gas's rigid motions into soft vibrations and is fitted to calculated ones, so their prefactors are only typical ones. On 919 calculated states, most of them outside that fit, it misses the free energy's thermal part by 12% on average (about 13-fold in a rate at 280 °C), and by far more with bulky ligands, so it's shifted to match a like calculated state where there is one. For a bulky precursor that is bonded or reacting on an insulator's layer, that shift instead comes from fits of ours to how tightly its structure is held, made on about 4,000 calculated states. With each face left out in turn, they miss those states' thermal part by 5% on average (about threefold in a rate at 250 °C). They're less sure in the most crowded states, and at a top that is no saddle. On a conductor's layer the same fits are used, and are less sure, since they were made on insulators. They're corrected there by half of their mean miss on the clean face, for that precursor or else for others. Every site is taken to cover 0.2 nm², to match the calculated one, to ignore its neighbours and to trap each molecule that strikes it while it's empty. Desorption follows from that by detailed balance. “At once” marks a constant over kT/h, about 10¹³ s⁻¹, where this theory fails and no spread is given. A reaction's rate is how fast an unreacted site is converted for good, if that were its only reaction. A product can fall back until its by-product leaves, or until a further step uses it up, which is assumed to take a second. Only the time that a site spends unreacted is counted, so a rate can exceed that step's. A reaction with no barrier, whose product lies below the bound molecule, is taken straight from the gas, with no wait as that molecule, so its rate is an upper limit. A layer's group that leaves as a molecule counts as lost only once it's in the gas. An H atom that splits off an arriving molecule on a metal is assumed not to return. The rate includes the wait for a molecule, so it can't exceed the collisions, and methods that all reach that limit may still differ on the barrier. Tunnelling, other conformers and a weakly bound molecule's free gliding are left out, so the spread isn't the whole error. These are single steps on an ideal face, and not rates of growth.", "celsius": [150, 250, 350], "pressures_Pa": {"precursor": 10, "inhibitor": 100, "co-reactant": 100}}, "surfaces": {"W(110)": {"is": "bare W(110)", "work_function_eV": {"r²SCAN+rVV10": 4.99}}, "Si₃N₄": {"is": "amorphous Si₃N₄ with 4.3 NH₂ and 4.3 NH per nm²", "note": "This is one patch of 1.2 nm² of one glass, whose sites differ from each other and from other patches'. Its top has tetrahedra that share an edge, which may be unusually reactive.", "slab's_band_edges_from_the_vacuum_eV": {"r²SCAN+rVV10": {"highest_filled": -4.53, "lowest_empty": -0.76}, "HSE06-D3(BJ)": {"highest_filled": -5.15, "lowest_empty": -0.75}}}}, "precursor_on_the_clean_surfaces": {"W(110)": {"cell": "1.48 nm², 84 atoms before the gas, 3×3 k-points and 540 eV", "doubts": ["Some of these results are doubtful; see the notes after them."], "whole_molecule": {"held_by": "7 bonds between its O and the face's W, 3 bonds between its Mo and the face's W and 4 bonds between its C and the face's W", "shortest_distances_Å": {"its O to the face's W": 2.01, "its Mo to the face's W": 2.82, "its C to the face's W": 2.33}, "its_most_stretched_bond": "Mo–O, by 24%", "bader_charge_of_the_bound_molecule_e": -2.5, "binding_energy_eV": {"r²SCAN+rVV10": -6.31, "rev-vdW-DF2": -5.32, "optB88-vdW": -5.24, "spread": "1.07 eV (17%)"}, "vibrations": "calculated", "desorption": {"log10_prefactor_per_second_at_250_C": 21.8, "log10_rate_constant_per_second": {"r²SCAN+rVV10": [-53.7, -39.2, -29.4], "rev-vdW-DF2": [-41.9, -29.7, -21.5], "optB88-vdW": [-41.0, -28.9, -20.8], "spread": [12.7, 10.3, 8.6]}}}, "fastest_reaction_by_r²SCAN+rVV10_at_250_C": {"equation": "MoO₂(acac)₂ → C₁₀H₁₃MoO₆* + H*, by C–H scission", "sort": "scission of one of its C–H bonds", "lengths_at_its_top_Å": {"C–H, parting": 1.45}, "bader_charge_of_the_gas's_atoms_at_its_end_e": -3.41, "reaction_energy_eV": {"r²SCAN+rVV10": -7.36, "rev-vdW-DF2": -6.38, "optB88-vdW": -6.18, "spread": "1.18 eV (16%)"}, "vibrations": "calculated"}, "other_reactions": [{"equation": "MoO₂(acac)₂ → MoO(acac)₂* + O*", "doubts": ["Some of these results are doubtful; see the notes after them."], "r²SCAN+rVV10": {"reaction_energy_eV": -7.15}, "notes_on_the_results": {"doubts": ["One of its bonds parts where no saddle was located, so its saddle is that of another stage.", "Its saddle is very loose, or another motion's.", "Its reaction energy is that of a lower form of the product, to which no way was calculated."]}}, {"equation": "MoO₂(acac)₂ → MoO₂(acac)* + acac*", "doubts": ["Some of these results are doubtful; see the notes after them."], "r²SCAN+rVV10": {"reaction_energy_eV": -6.48}, "notes_on_the_results": {"doubts": ["At 250 °C its product mostly falls back.", "One of its bonds parts where no saddle was located, so its saddle is that of another stage.", "Its reaction energy is that of a lower form of the product, to which no way was calculated."]}}], "notes_on_the_results": {"doubts": ["The bound molecule has a bond far longer than in the gas (Mo–O, by 24%), so it's only loosely called whole."]}}, "Si₃N₄": {"cell": "2.33 nm², 210 atoms before the gas, 1×1 k-points and 540 eV", "doubts": ["Some of these results are doubtful; see the notes after them."], "whole_molecule": {"held_by": "1 hydrogen bond between its O and the face's H", "shortest_distances_Å": {"its O to the face's H": 2.16}, "bader_charge_of_the_bound_molecule_e": -0.04, "binding_energy_eV": {"r²SCAN+rVV10": -1.21, "rev-vdW-DF2": -1.01, "optB88-vdW": -1.36, "HSE06-D3(BJ)": -1.36, "spread": "0.35 eV (29%)"}, "vibrations": "calculated", "desorption": {"log10_prefactor_per_second_at_250_C": 19.5, "log10_rate_constant_per_second": {"r²SCAN+rVV10": [6.3, 8.9, 10.6], "rev-vdW-DF2": [8.6, 10.7, 12.1], "optB88-vdW": [4.5, 7.4, 9.3], "HSE06-D3(BJ)": [4.5, 7.4, 9.3], "spread": [4.1, 3.3, 2.8]}}}, "fastest_reaction_by_r²SCAN+rVV10_at_250_C": {"equation": "N–H* + MoO₂(acac)₂ → N–MoO₂(acac)* + Hacac", "doubts": ["Some of these results are doubtful; see the notes after them."], "sort": "exchange of its acac with the face's N–H", "lengths_at_its_top_Å": {"N–H, parting": 1.5, "H–O, forming": 1.1, "Mo–N, forming": 2.06}, "reaction_energy_with_the_by_product_in_the_gas_eV": {"r²SCAN+rVV10": -0.03, "rev-vdW-DF2": -0.05, "optB88-vdW": -0.16, "HSE06-D3(BJ)": -0.38, "ωB97M-V": -0.02, "spread": "0.36 eV"}, "the_same_with_the_product_settled_to_a_lower_form_which_the_rates_do_not_use_eV": {"r²SCAN+rVV10": -0.21, "rev-vdW-DF2": -0.21, "optB88-vdW": -0.33, "HSE06-D3(BJ)": -0.59, "ωB97M-V": -0.25, "spread": "0.38 eV (181%)"}, "desorption_barrier_of_the_by_product_eV": {"r²SCAN+rVV10": 0.81, "rev-vdW-DF2": 0.62, "optB88-vdW": 0.84, "HSE06-D3(BJ)": 0.69, "ωB97M-V": 0.86, "spread": "0.24 eV (30%)"}, "vibrations": "calculated", "log10_prefactor_per_second_at_250_C": 12.6, "notes_on_the_results": {"doubts": ["Another proposed path, which might be lower, came to nothing in DFT."]}}, "other_reactions": [{"equation": "N–H* + MoO₂(acac)₂ → N–MoO(OH)(acac)₂*", "doubts": ["Some of these results are doubtful; see the notes after them."], "r²SCAN+rVV10": {"reaction_energy_eV": -0.7}, "notes_on_the_results": {"doubts": ["At 250 °C its product mostly falls back.", "Its reaction energy is that of a lower form of the product, to which no way was calculated."]}}], "notes_on_the_results": {"doubts": ["D3's coefficients for Mo switch near these structures, by a step of about 0.13 eV for each such atom, so HSE06-D3(BJ)'s values are less sure."]}}}, "inhibitor_on_the_clean_surfaces": {"W(110)": {"cell": "1.13 nm², 64 atoms before the gas, 3×3 k-points and 510 eV", "whole_molecule": {"held_by": "2 bonds between its S and the face's W", "shortest_distances_Å": {"its S to the face's W": 2.42}, "bader_charge_of_the_bound_molecule_e": -0.22, "binding_energy_eV": {"r²SCAN+rVV10": -2.16, "rev-vdW-DF2": -1.87, "optB88-vdW": -1.83, "spread": "0.33 eV (15%)"}, "vibrations": "calculated", "desorption": {"log10_prefactor_per_second_at_250_C": 18.3, "log10_rate_constant_per_second": {"r²SCAN+rVV10": [-6.5, -1.8, 1.4], "rev-vdW-DF2": [-3.0, 1.1, 3.8], "optB88-vdW": [-2.5, 1.5, 4.2], "spread": [4.0, 3.3, 2.8]}}}, "fastest_reaction_by_r²SCAN+rVV10_at_250_C": {"equation": "BuSH → SBu* + H*, by S–H scission", "doubts": ["Some of these results are doubtful; see the notes after them."], "sort": "scission of its S–H bond", "bader_charge_of_the_gas's_atoms_at_its_end_e": -1.09, "vibrations": "calculated", "notes_on_the_results": {"doubts": ["No barrier was found on the path to its product, so its rate is an upper limit."]}}, "other_reactions": [{"equation": "BuSH → C₄H₉* + S* + H*, in which further bonds part too", "doubts": ["Some of these results are doubtful; see the notes after them."], "notes_on_the_results": {"doubts": ["Bonds other than its own changed too, and the energies include that.", "A path with a saddle 0.62 eV lower was passed over, for its poorer product or its other stages.", "Its reaction energy is that of a lower form of the product, to which no way was calculated."]}}]}, "Si₃N₄": {"cell": "1.16 nm², 105 atoms before the gas, 1×1 k-points and 510 eV", "whole_molecule": {"held_by": "1 hydrogen bond between its H and the face's N and 1 hydrogen bond between its S and the face's H", "shortest_distances_Å": {"its H to the face's N": 2.03, "its S to the face's H": 2.5}, "bader_charge_of_the_bound_molecule_e": -0.04, "binding_energy_eV": {"r²SCAN+rVV10": -0.77, "rev-vdW-DF2": -0.71, "optB88-vdW": -0.87, "HSE06-D3(BJ)": -0.88, "ωB97M-V": -0.77, "spread": "0.17 eV (22%)"}, "vibrations": "calculated", "desorption": {"log10_prefactor_per_second_at_250_C": 17.4, "log10_rate_constant_per_second": {"r²SCAN+rVV10": [9.4, 10.9, 11.9], "rev-vdW-DF2": [10.1, 11.5, 12.4], "optB88-vdW": [8.2, 9.9, 11.1], "HSE06-D3(BJ)": [8.0, 9.8, 11.0], "ωB97M-V": [9.4, 10.9, 11.9], "spread": [2.1, 1.7, 1.4]}}}, "fastest_reaction_by_r²SCAN+rVV10_at_250_C": {"equation": "NH₂* + BuSH → SBu* + NH₃", "sort": "condensation of its S–H with the face's N–H group", "lengths_at_its_top_Å": {"S–H, parting": 2.42, "H–N, forming": 1.02, "Si–S, forming": 2.84}, "reaction_energy_with_the_by_product_in_the_gas_eV": {"r²SCAN+rVV10": -0.19, "rev-vdW-DF2": -0.22, "optB88-vdW": -0.29, "HSE06-D3(BJ)": -0.34, "ωB97M-V": -0.2, "spread": "0.15 eV (79%)"}, "the_same_with_the_product_settled_to_a_lower_form_which_the_rates_do_not_use_eV": {"r²SCAN+rVV10": -0.32, "rev-vdW-DF2": -0.33, "optB88-vdW": -0.42, "HSE06-D3(BJ)": -0.46, "ωB97M-V": -0.36, "spread": "0.14 eV (44%)"}, "desorption_barrier_of_the_by_product_eV": {"r²SCAN+rVV10": 0.54, "rev-vdW-DF2": 0.51, "optB88-vdW": 0.57, "HSE06-D3(BJ)": 0.56, "ωB97M-V": 0.55, "spread": "0.06 eV (11%)"}, "vibrations": "calculated", "log10_prefactor_per_second_at_250_C": 11.6}, "other_reactions": [{"equation": "BuSH → SBu* + H*, by S–H scission, opening one of the face's Si–N bonds", "notes_on_the_results": {"doubts": ["At 250 °C its product mostly falls back."]}}]}}, "inhibitor_layers": {"W(110)": {"form": "a layer of C₄H₉S from BuSH, held by S–W bonds (BuSH → C₄H₉S* + ½ H₂)", "molecules_in_the_cell": 9, "molecules_per_nm2": 6.1, "height_Å": 8.1, "bonds_to_the_face": {"S–W": {"for_each_molecule": 2.9, "mean_Å": 2.48}}, "share_of_the_face_hidden_from_above": 0.99, "widest_opening_from_above_Å": 0.4, "widest_opening_with_one_missing_Å": 3.0, "energy_of_adding_the_first_eV": {"r²SCAN+rVV10": -2.84, "rev-vdW-DF2": -2.58, "optB88-vdW": -2.56, "spread": "0.28 eV (10%)"}, "loss_by_heat": {"equation": "C₄H₉S* → C₄H₉* + S*", "doubts": ["Some of these results are doubtful; see the notes after them."], "vibrations": "calculated and estimated", "notes_on_the_results": {"doubts": ["By r²SCAN+rVV10 at 250 °C its product mostly falls back, so its rate of crossing is an upper limit on its decomposing by this path.", "In C₄H₉S* → C₄H₉* + S* nothing was followed to the gas. Its products were reached by no joined path, and may still lie far above their lowest places. So the molecule may decompose nearly as fast as it crosses that top.", "Its reaction energy is that of a lower form of the product, to which no way was calculated.", "The layer is crowded, in that its weakest molecule gains 0.6 eV less than a lone one in r²SCAN+rVV10. Any one molecule's loss can relieve that, so a fast loss may only thin the layer."]}}, "loss_by_H₂": {"equation": "C₄H₉S* + H₂ → BuSH + H*", "doubts": ["Some of these results are doubtful; see the notes after them."], "note": "In r²SCAN+rVV10 its top is crossed far faster than this, and the rate is set by the escape of what leaves.", "reaction_energy_with_the_by_product_in_the_gas_eV": {"rev-vdW-DF2": 2.11, "optB88-vdW": 2.34}, "vibrations": "calculated", "notes_on_the_results": {"doubts": ["Its path passes through a minimum at -1.21 eV in r²SCAN+rVV10, and its rate includes the wait there, with another state's vibrations standing in for that minimum's.", "Another proposed path, which might be lower, came to nothing in DFT.", "A stretch of its way has no located saddle, and a higher one may lie there.", "This is of H₂'s binding. No bound state of the whole molecule was found.", "The layer is crowded, in that its weakest molecule gains 0.6 eV less than a lone one in r²SCAN+rVV10. Any one molecule's loss can relieve that, so a fast loss may only thin the layer."]}}}, "Si₃N₄": {"height_Å": 4.0, "bonds_to_the_face": {"S–Si": {"for_each_molecule": 1.0, "mean_Å": 2.16}}, "share_of_the_face_hidden_from_above": 0.75, "widest_opening_with_one_missing_Å": 5.9, "face's_protons_left_in_the_cell": {"N–H": 9}, "energy_of_adding_the_first_eV": {"r²SCAN+rVV10": -0.42, "rev-vdW-DF2": -0.42, "optB88-vdW": -0.54, "HSE06-D3(BJ)": -0.61, "ωB97M-V": -0.45, "spread": "0.19 eV (45%)"}, "notes_on_the_results": {"doubts": ["By r²SCAN+rVV10 this form wouldn't be taken up in 100 s at 100 Pa and then stay for a second, between 100 and 300 °C, so the layer may not form."]}}}, "precursor_on_a_full_layer": {"W(110)": {"note": "These take the layer as given, though r²SCAN+rVV10 doesn't show it to stay at 150 or 250 or 350 °C.", "cell": "1.48 nm², with 210 atoms in the slab and its layer, 2×2 k-points and a cutoff of 540 eV", "not_searched": ["The clean face's reaction MoO₂(acac)₂ → MoO₂(acac)* + acac* wasn't searched here."], "whole_molecule": {"held_by": "no bond or hydrogen bond, going by distances", "shortest_distances_Å": {"its O to an inhibitor's H": 2.37}, "height_of_its_Mo_above_the_undisturbed_layer's_highest_heavy_atom_Å": 2.9, "bader_charge_of_the_bound_molecule_e": -0.24, "binding_energy_eV": {"r²SCAN+rVV10": -0.7, "rev-vdW-DF2": -0.6, "optB88-vdW": -0.89, "spread": "0.29 eV (41%)"}, "vibrations": "estimated", "desorption": {"log10_prefactor_per_second_at_250_C": 18.6, "log10_rate_constant_per_second": {"r²SCAN+rVV10": [11.6, 12.9, "at once"], "rev-vdW-DF2": [12.7, "at once", "at once"], "optB88-vdW": [9.3, 11.1, 12.3], "spread": [3.4, null, null]}}}}, "Si₃N₄": "It wasn't calculated, since this layer isn't shown to stay at any of these temperatures, by any of the methods."}, "precursor_on_a_layer_with_one_molecule_missing": {"W(110)": {"note": "These take the layer as given, though r²SCAN+rVV10 doesn't show it to stay at 150 or 250 or 350 °C.", "cell": "1.48 nm², with 196 atoms in the slab and its layer, 2×2 k-points and a cutoff of 540 eV", "not_searched": ["The clean face's reaction MoO₂(acac)₂ → MoO₂(acac)* + acac* wasn't searched here."], "whole_molecule": {"held_by": "no bond or hydrogen bond, going by distances", "shortest_distances_Å": {"its O to an inhibitor's H": 2.4}, "height_of_its_Mo_above_the_undisturbed_layer's_highest_heavy_atom_Å": 1.4, "bader_charge_of_the_bound_molecule_e": -0.33, "binding_energy_eV": {"r²SCAN+rVV10": -0.92, "rev-vdW-DF2": -0.8, "optB88-vdW": -1.14, "spread": "0.34 eV (37%)"}, "vibrations": "estimated", "desorption": {"log10_prefactor_per_second_at_250_C": 18.6, "log10_rate_constant_per_second": {"r²SCAN+rVV10": [8.9, 10.7, 12.0], "rev-vdW-DF2": [10.3, 11.9, 13.0], "optB88-vdW": [6.3, 8.7, 10.2], "spread": [4.0, 3.2, 2.8]}}}, "fastest_reaction_by_r²SCAN+rVV10_at_250_C": {"equation": "MoO₂(acac)₂ → C₁₀H₁₃MoO₆* + H*, by C–H scission", "doubts": ["Some of these results are doubtful; see the notes after them."], "sort": "scission of one of its C–H bonds", "lengths_at_its_top_Å": {"C–H, parting": 1.6}, "reaction_energy_eV": {"r²SCAN+rVV10": 0.08, "rev-vdW-DF2": 0.32, "optB88-vdW": -0.07, "spread": "0.39 eV"}, "vibrations": "estimated", "log10_prefactor_per_second_at_250_C": 10.0, "notes_on_the_results": {"doubts": ["By r²SCAN+rVV10 at 250 °C its H could return within a second, so its rate holds only if that H is carried off.", "Its saddle wasn't followed down to the reactants and the products.", "The search met a form of the layer that lies 0.20 eV below the one that it was given, and its energies count from that."]}}, "notes_on_the_results": {"doubts": ["The search met a form of the layer that lies 0.20 eV below the one that it was given, and its energies count from that."]}}, "Si₃N₄": "It wasn't calculated, since this layer isn't shown to stay at any of these temperatures, by any of the methods."}, "comparison": {"about": "These are calculated steps on ideal slabs, and no forecast of whether or where a film grows, even where the methods agree. A rule that we built on such steps called 22 of 50 published cases of selective deposition rightly (44%), where always saying “no selectivity” gets 25. What follows comes from the same states as the rates above. The precursor's uptake is how often an empty site gains it for at least a second. Where the bound molecule stays that long, every collision is assumed to count, less any that a calculated saddle before that state turns back. Otherwise it's the collisions times the chance of its likeliest reaction that leaves its central atom there. It has a range where a product can fall back or carry that atom off, or where the whole molecule, if it ignored its neighbours, would fill most sites but leaves within a second, as the further step that uses that state up takes a second or no time. Where r²SCAN+rVV10 has a by-product leave within that second, its calculated exit is the further step, and gives no range. By our own criterion the inhibitor stays where a lone molecule takes the layer's form within 100 s at 100 Pa, and then can't return to the gas within a second. A form that loses an H to a metal, or an acidic one to a bare metallic nitride's N or a metal's adsorbed O (whose hop to the metal is assumed), stays instead unless it's over 0.2 eV uphill in free energy, with that H adsorbed or gone as H₂ at 0.1 Pa, and always where we lack the H's energy. The layer is then taken to be complete, unless heat removes one of its molecules, or takes one over the top of a scission on a metal (other than a β hydrogen's), within a second, which may only thin it, and the precursor then has no rate. Nor has it where a form that wouldn't last crosses such a top, or loses one of two fragments other than H, sooner than it returns to the gas. Otherwise, where no form stays the surface is taken to be clean, though a few molecules may still break there, and where only another form does, whose layer wasn't calculated, the precursor has no rate. A layer is full by our own cut-off on what a further molecule gains, and a missing molecule's site is as it was before the inhibitor came. Further bonds, cross-links and reactions of a molecule's leftover ligands are left out, and only a few sorts of loss were searched. A form that has given off a by-product is assumed not to return, though on a hydroxylated oxide it might, by taking a neighbouring OH's proton.", "the_inhibitor's_fate": {"W(110)": {"r²SCAN+rVV10": ["thins or decomposes", "thins or decomposes", "thins or decomposes"], "rev-vdW-DF2": ["thins or decomposes", "thins or decomposes", "thins or decomposes"], "optB88-vdW": ["thins or decomposes", "thins or decomposes", "thins or decomposes"]}, "Si₃N₄": {"r²SCAN+rVV10": ["reacts too slowly to stay", "reacts too slowly to stay", "reacts too slowly to stay"], "rev-vdW-DF2": ["reacts too slowly to stay", "reacts too slowly to stay", "reacts too slowly to stay"], "optB88-vdW": ["reacts too slowly to stay", "reacts too slowly to stay", "reacts too slowly to stay"], "HSE06-D3(BJ)": ["reacts too slowly to stay", "reacts too slowly to stay", "reacts too slowly to stay"], "ωB97M-V": ["reacts too slowly to stay", "reacts too slowly to stay", "reacts too slowly to stay"]}}, "log10_of_the_precursor's_uptake_on_W(110)_over_that_on_Si₃N₄": {"without the inhibitor": {"r²SCAN+rVV10": [1.2, 2.2, 3.0], "rev-vdW-DF2": [3.0, 3.8, 4.2], "optB88-vdW": [0.1, 0.8, 1.7], "spread": [2.9, 3.0, 2.5]}}, "at_250_C": {"without the inhibitor": "By r²SCAN+rVV10, on W(110) the precursor binds by 6.3 eV and stays, and is assumed to be taken up at every collision, which is an upper limit, as any barrier on its way in is left out. On W(110) its bound state already has a bond far longer than in the gas, and so is partly reacted. On Si₃N₄ the precursor is taken up by reacting (N–H* + MoO₂(acac)₂ → N–MoO₂(acac)* + Hacac), at about 10^2 s⁻¹. On Si₃N₄ that reaction may have an easier way than the one that is given, so the rate may be too low. Its calculated uptake is at least tenfold faster on W(110) by r²SCAN+rVV10 and rev-vdW-DF2, but within tenfold on the two by optB88-vdW. It's over 1 s⁻¹ on both by all 3 methods."}}, "run_times": {"about": "Measured hours of all the calculations that this pair draws on, most of which other records share. A card is a GPU.", "programs": ["dft", "dft", "PET-MAD-S 1.6.0", "dft-python", "simple-dftd3 1.7"], "r²SCAN+rVV10": {"core_hours": 4688.85}, "rev-vdW-DF2": {"core_hours": 425.35}, "optB88-vdW": {"core_hours": 424.11}, "HSE06-D3(BJ)": {"core_hours": 38.97, "card_hours": 0.07}, "ωB97M-V": {"core_hours": 241.65, "card_hours": 0.14}, "searches, and other runs": {"core_hours": 1056.15, "card_hours": 0.35}}}